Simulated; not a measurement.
{"fragment": "Al(C2H5)3", "formula": "AlC6H15", "covered_by": "C2H5*, 9 in the cell, or 6.2 a nm²", "face": "θ-CuAl₂(001)", "about": "Part of a network of reactions for the thermal atomic layer deposition of CuAl2 on itself. The slab was cut from the crystal at rev-vdW-DF2's lattice (a = 6.044, c = 4.870 Å), and is 7.1 Å thick, with its lowest 55% of atoms held and Al outermost. In rev-vdW-DF2 it had the lowest surface energy of 29 endings of 9 low-index faces that aren't polar, each in its smallest cell, at chemical potentials midway between those of the film's equilibria with its two neighbouring solids. In rev-vdW-DF2's tests of this slab with Cl, CO and an adatom, a finer k-mesh than the energies' moved an energy of adsorption by up to 0.07 eV (5.8%), a wider cell (where the site was the same) by 0.02 eV (1.8%), and more held layers by 0.10 eV (8.0%), where the percentages are of those energies' mean size. The film is taken to be this form of the crystal, though it may grow in another, or be amorphous.", "method": "Plane-wave PAW DFT in our DFT code. rev-vdW-DF2 made the structures and vibrations, from starts that learned potentials proposed, and r²SCAN+rVV10, optB88-vdW and RPBE are single points on those structures. optB88-vdW is close kin to rev-vdW-DF2, so their agreement shows little. RPBE has no dispersion, so it binds large fragments too weakly, to the slab and to each other. A star marks what is adsorbed. Energies are electronic, with no zero-point energy unless they say so. PET-MAD ran with D3 dispersion. The slab is Al64Cu24, with its lowest 48 atoms held, in a cell of 1.46 nm² by 27.5 Å, with a dipole correction. Its k-mesh is 3×3 for structures and 3×3 for energies, which are extrapolated from a Gaussian smearing of 0.2 eV. Each energy had a search for lower electronic states. rev-vdW-DF2's also tested for a magnet, and the other methods have spin only where it found one. In a bond or a structure the slab's atoms are marked (s) and the layer's (l), and z is from the slab's highest atom under the layer alone. Atoms count as bonded within 1.22 times the sum of their covalent radii plus 0.1 Å, and hollows of different stacking aren't told apart. Wavenumbers are with the slab held still, so by the reduced mass the stretch of a bond to one of its atoms is too low, by up to about half where that atom is much the lighter. The layer is held still too, so the stretch of a heavy atom's bond to one of its light atoms can be several times too low. The layer's copies are spectators, and whatever the equation names is added to them. Every structure has that same count, which stay whole on the slab but are arranged anew, and its energy is taken against the layer alone, as its own search arranged it, which needn't be the lowest way. What is added can squeeze the spectators into the rest of a small cell, which can cost more than on a wide face at this coverage. Only a metal atom that is added, bare or in a complex, may bond to spectators, and not if one of its ligands is their like. Any other bond to one counts as another species, and so as another step. Whether such a layer would form, or last at a process's temperature, isn't tested here.", "the_layer_alone_in_rev-vdW-DF2": {"copies_by_their_bonds": {"C to 1 Al": 9}, "it_rebuilds_the_face": "It moves atoms of the slab by up to about 0.8 Å."}, "known_errors": ["Against 9 binding energies of H, O and small molecules on Ru, Rh and Ir, derived from measurements, the mean absolute error was 0.33 eV (29% of the mean size) in rev-vdW-DF2, 0.49 (43%) in r²SCAN+rVV10, 0.33 (29%) in optB88-vdW and 0.29 (25%) in RPBE. In rev-vdW-DF2, all of them were too strong. RPBE's error is mostly that of NH₃ and two alkanes, which it binds too weakly or not at all. In rev-vdW-DF2, 7 differences between them of over 0.2 eV (0.61 on average) were 25% off, and 100% had the right sign. So rev-vdW-DF2 missed our pass mark (0.2 eV and 25%, with differences under 50% off and 85% right in sign). Trends between faces are barely tested. No measured case had a halogen, a precursor or a large ligand, or was on Mo or a compound.", "In all 26 whole reactions that were checked against tabulated enthalpies (of metal halides, carbonyls and RuO₄), all four methods put the way from the gaseous precursor to the film too far uphill, by a mean 1.6 to 1.9 eV a molecule (47% to 57% of the mean size). Their spread doesn't show this error, and how it's shared among the steps is unknown.", "That check is of clean faces. Among spectators only two values were checked, water's binding among O on Ru and CO's barrier to burning among O on Rh (with 0.44 of a layer, against the measured 0.5), and the mean absolute error was 0.18 eV (20% of the mean size) in rev-vdW-DF2, 0.33 (37%) in r²SCAN+rVV10, 0.18 (21%) in optB88-vdW and 0.27 (30%) in RPBE. These are too few for a pass.", "A lower arrangement may exist. A fragment that is no step's reactant has seldom had such a start.", "Of 161 random states and tops on covered faces, a search twice as long from another seed found one lower by over 0.1 eV for 29 (18%), by 1.12 eV at most, and only a higher one for 25. It found one for 1 of the 2 that had none.", "In 14 random cases with no spin in the narrower cells, VASP's r²SCAN+rVV10 gave the saddles' heights over their two ends within 0.008 eV of this program's on average (1.0% of their mean size), and 0.04 eV at worst."], "search": "The learned potential PET-MAD relaxed 56 starts, and then 88 changes to the lowest. The starts brought the free molecule down onto the layer or into a hole in it, or took its poses from the clean face, so a lower form may lie behind a barrier. Some were set aside, as two spectators came within bonding distance (8 starts); one of the slab's atoms left its site (1 start). Another learned potential relaxed the lowest again. DFT relaxed 5 of the proposed structures.", "reaction": "Al(C2H5)3(g) → Al(C2H5)3*", "its_energy_eV": {"covered": {"rev-vdW-DF2": -0.62, "r²SCAN+rVV10": -0.65, "optB88-vdW": -0.83, "RPBE": 0.36, "range": "1.19 eV, 193% of their mean size (0.21 eV without RPBE)", "signs": "differ, but only by RPBE's"}, "clean": {"rev-vdW-DF2": -1.23, "r²SCAN+rVV10": -1.34, "optB88-vdW": -1.29, "RPBE": -0.02}}, "rise_from_the_clean_face_eV": {"rev-vdW-DF2": 0.61, "r²SCAN+rVV10": 0.69, "optB88-vdW": 0.46, "RPBE": 0.38, "range": "0.31 eV, 58% of their mean size (0.23 eV without RPBE)", "signs": "agree"}, "in_rev-vdW-DF2": {"bonded": "it lies clear of the slab", "bonded_on_the_clean_face": "Al to 2 Al; C to 1 Al", "bonds_to_the_slab_Å": "none, and the nearest contact is 4.86 Å", "own_bonds_Å": {"Al1–C2": 1.98, "C2–C5": 1.54, "Al1–C9": 1.98, "C9–C12": 1.54, "Al1–C16": 1.98, "C16–C19": 1.54}, "bader_charge_e": -0.0, "bader_charges_e": {"Al1": 2.23, "C2": -0.66, "C5": 0.04, "C9": -0.66, "C12": 0.04, "C16": -0.66, "C19": 0.04}, "work_function_eV": {"the_layer_alone": 4.26, "with_it": 4.42}, "wavenumbers_cm-1": "19 35 42 59 61 65 78 85 99 101 108 128 186 205 211 256 296 306 465 528 534 616 632 634 886 887 907 927 935 937 981 989 997 1174 1179 1181 1210 1211 1216 1362 1363 1365 1393 1394 1397 1442 1444 1445 1455 1456 1458 2892 2893 2894 2913 2913 2915 2921 2923 2931 2963 2964 2966 2982 2983 2987", "to_the_nearest_spectators_Å": ["Al1–H(l) 2.25", "H21–H(l) 2.31", "H15–H(l) 2.32"], "structure_Å": "Al1 0.00 0.00 6.09; C2 1.98 0.13 6.14; H3 2.40 -0.68 5.52; H4 2.32 -0.10 7.17; C5 2.55 1.49 5.70; H6 2.19 2.31 6.34; H7 2.26 1.74 4.67; H8 3.65 1.52 5.74; C9 -1.12 1.62 6.29; H10 -1.11 1.90 7.36; H11 -0.64 2.48 5.78; C12 -2.57 1.47 5.81; H13 -3.10 0.66 6.34; H14 -3.17 2.39 5.96; H15 -2.63 1.23 4.73; C16 -0.89 -1.77 6.07; H17 -1.73 -1.72 5.35; H18 -1.38 -1.92 7.05; C19 0.01 -2.97 5.75; H20 -0.54 -3.92 5.71; H21 0.51 -2.85 4.77; H22 0.81 -3.09 6.50; H(l) -0.02 0.63 3.93; H(l) 0.76 -4.74 3.47; H(l) -2.53 0.73 2.47"}, "notes": ["Al(C2H5)3* is bound differently on the clean face (Al to 2 Al; C to 1 Al), so the two faces' values are of unlike states."], "notes_on_the_results": {"doubts": ["Al(C2H5)3*, with the layer, moves an atom of the slab by about 0.89 Å, so it doesn't simply lie on the face as that was cut."]}, "run_times": ["a search for a fragment's layers with the learned potential PET-MAD (200 atoms): 8,650 s on 16 vCPUs (AMD EPYC).", "anneals by molecular dynamics, and relaxations with a learned potential, and not DFT (151 atoms): 154 s on one shared H100.", "relaxations with a learned potential, and not DFT, 2 runs (151 to 173 atoms): 1 to 4 s each on one shared H100.", "rev-vdW-DF2 relaxation of a slab in our DFT code, 9 runs (151 to 173 atoms): 136 to 1,052 s each on 16 vCPUs (AMD EPYC, Intel Xeon).", "rev-vdW-DF2 single point on a slab in our DFT code, with a search for lower electronic states, 7 runs (151 to 173 atoms): 61 to 580 s each on 16 vCPUs (AMD EPYC, Intel Xeon).", "a search for a fragment's poses with the learned potential PET-MAD (110 atoms): 2,764 s on 16 vCPUs (AMD EPYC).", "a search for a fragment's poses among spectators with the learned potential PET-MAD (173 atoms): 3,631 s on 16 vCPUs (Intel Xeon).", "r²SCAN+rVV10 single point on a slab in our DFT code, with a search for lower electronic states, 4 runs (151 to 173 atoms): 181 to 497 s each on 16 vCPUs (AMD EPYC, Intel Xeon).", "optB88-vdW single point on a slab in our DFT code, with a search for lower electronic states, 4 runs (151 to 173 atoms): 69 to 185 s each on 16 vCPUs (AMD EPYC, Intel Xeon).", "RPBE single point on a slab in our DFT code, with a search for lower electronic states, 4 runs (151 to 173 atoms): 60 to 129 s each on 16 vCPUs (AMD EPYC, Intel Xeon).", "rev-vdW-DF2 force constants of an adsorbate by finite differences in our DFT code, 4 runs (173 atoms): 1,486 to 4,036 s each on 16 vCPUs (AMD EPYC, Intel Xeon).", "rev-vdW-DF2 relaxation with a molecule's height held in our DFT code, with the learned potential PET-MAD choosing the steps, 2 runs (173 atoms): 924 to 1,035 s each on 16 vCPUs (Intel Xeon)."]}